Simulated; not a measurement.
{"formula": "Fe3InGe2", "space_group": "P6/mmm", "property": "orbital make-up of the electronic states", "method": {"name": "r²SCAN, with Löwdin's projections of the states", "program": "our DFT code", "known_error": "In our tests on 61 crystals, our DFT code and VASP agreed within 0.05 eV on a centre and 1 point on a share nine times in ten, but another choice of orbitals often changes a share by 10 to 60% of itself, and typically moves a centre by 0.1 eV, or by 0.3 for an early metal's d and 0.7 for a metal's p."}, "notes": ["Our DFT code projects the states on free atoms' orbitals, made orthogonal by Löwdin's method, and our own script averages over energy, so counts and shares are approximate.", "A shell's centre is the mean energy of the middle 80% of its filled states, over all its element's atoms, and its marks are the means around their 10% and 90% points. Its count includes its share of the bonds, so a formally empty shell has one too.", "Energies are from the Fermi level, and states are counted down to −12 eV, or −17 for In 5s, In 5p, Ge 4s and Ge 4p. A shell may have gaps between its marks, so its centre is a mean and needn't be a level. Weight in a distant band can pull a mark far out, and the centre too.", "Densities of states are of both spins, and are converged to about 5%, except beside narrow peaks and in dips. Those at the Fermi level are averaged over about 0.1 eV, so beside a steep edge they take in its tail.", "The rest of the states lies in shells that aren't named, such as most elements' outer s, or in no orbital, as between the atoms. Most metals' empty p shells aren't projected on, so their neighbours' counts and shares take in part of that weight.", "These states are calculated without spin–orbit coupling, which would split In 5p.", "The remaining notes are on the crystal's structure and ground state.", "r²SCAN puts the magnetic metals Cr, Fe and Co too low in energy beside many of their compounds, so one that has been made can seem unstable, most of all where that element is among its competing phases.", "r²SCAN can give a metal moments that are too large, or that the real one lacks, and can choose the wrong order."], "structure": {"cell": {"a": 5.205, "c": 3.978}, "sites": [["Fe", "3f", 0.5, 0, 0], ["In", "1a", 0, 0, 0], ["Ge", "2d", "1/3", "2/3", 0.5]], "relaxed_in": "r²SCAN", "starting_structure": "a calculated one, made by putting other elements into a structure from the Materials Project or the Crystallography Open Database and relaxing it with the learned potential PET-OMat"}, "values": {"filled_shells": {"Fe 3d": {"electrons_per_atom": 6.8, "centre_eV": -2.69, "lower_mark_eV": -4.6, "upper_mark_eV": -0.9}, "In 5s": {"electrons_per_atom": 1.4, "centre_eV": -5.98, "lower_mark_eV": -7.7, "upper_mark_eV": -2.4}, "In 5p": {"electrons_per_atom": 2.1, "centre_eV": -3.31, "lower_mark_eV": -8.7, "upper_mark_eV": -1.0}, "Ge 4s": {"electrons_per_atom": 1.5, "centre_eV": -9.15, "lower_mark_eV": -11.3, "upper_mark_eV": -4.7}, "Ge 4p": {"electrons_per_atom": 2.9, "centre_eV": -3.81, "lower_mark_eV": -7.5, "upper_mark_eV": -1.1}}, "states_at_the_fermi_level_per_eV_per_atom": 0.35, "mean_states_per_eV_per_atom_in_ranges_from_the_fermi_level": {"−1.5 to 0 eV": 0.68, "−0.3 to 0 eV": 0.47, "0 to 0.3 eV": 0.26, "0 to 1.5 eV": 0.75}, "shares_at_the_fermi_level_percent": {"Fe 3d": 69, "Ge 4p": 14, "In 5p": 9, "Ge 4s": 4, "the rest": 4}, "states_at_the_fermi_level_per_eV_per_atom_of_its_element": {"Fe 3d": 0.48, "In 5s": 0.003, "In 5p": 0.18, "Ge 4s": 0.043, "Ge 4p": 0.14}}, "ground_state": {"method": "r²SCAN", "program": "our DFT code", "energy_above_hull_meV_per_atom": 58, "magnetic_order": "antiferromagnetic"}, "notes_on_the_results": {"notes": ["Within 1.5 eV of the Fermi level the density of states, per eV and atom and averaged over about 0.1 eV, is highest (1.58) at +1.20 eV. It stays above half of that from +0.88 to +1.43 eV. Within 1.5 eV of the Fermi level it is lowest (0.23) at +0.15 eV."]}, "run_times": {"this_property": ["Our DFT code, r²SCAN single point with density of states (12 atoms, 320 k-points, 2,025-point k-mesh for the density of states, spin-polarised): 26 s on 16 vCPUs (AMD EPYC)."]}}